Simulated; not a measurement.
{"formula": "MnCoRuGe", "space_group": "F-43m", "property": "optical response and colour of a metal", "method": {"name": "r²SCAN", "program": "dft", "known_error": "In our tests on 21 metals, its reflectance near 633 nm missed the measured one by 4 percentage points in the median, but by 19 to 28 in copper, TiN and AuAl₂, and in an earlier test by 38 in VN."}, "notes": ["The spectrum is that of independent particles, without local fields or spin–orbit coupling. The free electrons' damping isn't calculated, but taken as 0.1 eV. The transitions between bands are smeared by 0.1 eV, and their lifetimes, which would smooth peaks and dips, are left out.", "A reflectance is a flat surface's at normal incidence, and the colour is that of its mirror reflection in daylight. They and ε are means over polarisations. The film is free-standing and has that mean ε, and the sunlight is AM1.5G. The sphere is far smaller than the wavelength, and a value for a range is a mean over photon energy.", "These are the figures of the magnetic order that is given, and can change much with that order. The plasma energy and colour can be far off if the moments are false. Its magnetic order, with its orbitals, has less symmetry than the structure, and so adds to any difference between polarisations. Domains, or warmth, would average that part out.", "The lowest plasmon is taken as the first energy at which ε₁ rises through zero with an ε₂ under 2, or under 5 if that zero is sharp. The strongest peak of energy loss can lie far higher. Over 8 eV ε₁ often grazes zero, so the plasmon can be many eV wide, and another zero could have counted. Its energy hasn't been tested against measurement.", "The remaining notes are on the crystal's structure and ground state.", "r²SCAN puts the magnetic metals Cr, Fe and Co too low in energy beside many of their compounds, so one that has been made can seem unstable, most of all where that element is among its competing phases.", "r²SCAN can give a metal moments that are too large, or that the real one lacks, and can choose the wrong order."], "caution": "The crystal's structure or ground state is in some doubt; see the notes after the results.", "structure": {"cell": {"a": 5.888}, "sites": [["Mn", "4a", 0, 0, 0], ["Co", "4c", 0.25, 0.25, 0.25], ["Ru", "4d", 0.75, 0.75, 0.75], ["Ge", "4b", 0.5, 0.5, 0.5]], "relaxed_in": "r²SCAN", "starting_structure": "a calculated one from the Open Quantum Materials Database"}, "values": {"unscreened_plasma_energy_of_free_electrons_eV": 3.67, "polarisation_of_plasmon_and_onset": "in the direction in which the crystal conducts best", "lowest_plasmon_eV": 19.84, "interband_onset_eV": null, "reflectance_percent": {"450 nm": 52, "550 nm": 52, "633 nm": 51, "650 nm": 50}, "permittivity_at_633_nm": {"ε1": 17, "ε2": 23}, "interband_ε2": {"0.5 eV": 17, "0.75 eV": 23, "1 eV": 18, "1.25 eV": 16, "1.5 eV": 18, "2 eV": 24, "3 eV": 25, "5 eV": 9.6}, "colour_CIELAB": {"L*": 77, "a*": 1, "b*": -1, "C*": 1}, "sunlight_absorbed_by_an_opaque_piece_percent": 48, "daylight_through_a_10_nm_film_percent": 18, "width_of_hyperbolic_range_eV": null, "absorption_of_a_small_sphere_in_water_um2_per_um3": {"400 to 700 nm": 8.5, "700 to 1350 nm": 4.6}, "mean_interband_ε2_from_800_to_2500_nm": 20}, "ground_state": {"method": "r²SCAN", "program": "dft", "energy_above_hull_meV_per_atom": 58, "magnetic_order": "antiferromagnetic", "kind_of_order_is_decided_in_this_method": false}, "notes_on_the_results": {"notes": ["The free electrons' plasma energy is 3.67 eV (4.3 at 37° from b, 4.3 at 39° from c and 1.6 at 55° from a). The plasmon is given for light polarised in the direction in which the crystal conducts best. That polarisation's ε₁ first rises through zero at 1.05 eV, but with an ε₂ of 18 that is too damped to count as a plasmon. The lowest zero that is sharp, or has little loss, is the plasmon at 19.84 eV.", "Up to 8 eV, the mean ε₂ of the transitions between bands has local peaks of 27 at 0.7 eV, 24 at 2.1 eV, 25 at 2.9 eV and 8.5 at 7.0 eV. For light polarised in the direction in which the crystal conducts best, the ε₂ of the transitions between bands is already over 1 at 0.3 eV, the lowest energy that is looked at, so no onset is given. A clear window, in which it stays under 1 just above the plasmon, is looked for only where the plasmon lies under 5 eV.", "At 633 nm, depending on the polarisation, the reflectance runs from 50 to 53%, a contrast of 2 points by the unrounded values.", "Between 0.5 and 5 eV, a small sphere of it in water absorbs with its most prominent peak at 1.16 eV, where its cross-section for each volume is 5.1 μm² per μm³ and ε is 3.9 + 15i for the polarisation that absorbs most. By 5 eV that cross-section has risen further, to 50. The sphere's plasmon needs ε₁ near −3.5 and a small ε₂.", "From 0.31 eV to 0.46 eV the crystal is hyperbolic: ε₁ is negative for one polarisation and positive for another, and in both larger in size than ε₂. The loss matters least at 0.33 eV, where ε is −113 + 73i at 35° from a and 12 + 7.5i at 55° from b. Its lower end is set by the positive ε₁, and just beyond it ε is 7.9 + 9.5i at 55° from a. Its upper end is set by the negative ε₁, and just beyond it ε is −39 + 39i at 35° from a.", "The order of its spins splits polarisations that the structure makes alike, so its contrast between polarisations and any hyperbolic range may owe something to that order, and aren't given as values.", "The remaining notes are on the crystal's structure and ground state.", "The magnetic order is undecided, since the lowest states are too close to rank with confidence.", "In its magnetic order, a distortion strains the crystal by up to 0.7% and shifts atoms by up to 0.04 Å, which is averaged out in the structure that is given."]}, "run_times": {"this_property": ["r²SCAN single point with independent-particle optics (8 atoms, 864 k-points, 126 bands, k·p interpolation between the k-points, spin-polarised): 3.1 min on 4 vCPUs (AMD EPYC)."]}}